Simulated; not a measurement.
{"formula": "La(HCO2)3", "space_group": "R3m", "property": "band gap under pressure", "method": {"name": "r²SCAN, from cells of slightly less and more volume with the shape and atoms relaxed, at 0 K", "program": "dft", "known_error": "In our tests of r²SCAN on nine mostly stiff crystals without moments, the gap's dE/d ln V was on average 1.0 eV from the measured one and its dE/dP 7 meV per GPa, though a soft crystal's error per GPa can be many times that."}, "notes": ["The remaining notes are on the crystal's structure and ground state.", "The gap in r²SCAN is typically 20 to 30% too narrow, by our tests."], "caution": "Some of these results are doubtful; see the notes after them.", "structure": {"cell": {"a": 10.729, "c": 4.171}, "sites": [["La", "3a", 0, 0, 0], ["H", "9b", 0.1616, 0.8384, 0.4569], ["C", "9b", 0.1805, 0.8195, 0.2071], ["O", "9b", 0.135, 0.865, 0.9861], ["O", "9b", 0.248, 0.752, 0.1638]], "relaxed_in": "r²SCAN", "starting_structure": "a calculated one from the Materials Project"}, "values": {"gap_slope_with_pressure_meV_per_GPa": null, "gap_slope_with_log_volume_eV": null, "least_direct_gap_slope_with_log_volume_eV": null, "hydrostatic_bulk_modulus_GPa": 75.5}, "ground_state": {"method": "r²SCAN", "program": "dft", "energy_above_hull_meV_per_atom": 123, "band_gap_eV": 4.75, "magnetic_order": "none"}, "notes_on_the_results": {"notes": ["With 2% less and more volume (steps of 0.02 in ln V), and the shape and atoms relaxed, the pressure changes by +1.59 and −1.43 GPa, which is a bulk modulus of 75.5 GPa. Each 1% of volume changes a by 0.30% and c by 0.40%.", "The r²SCAN gap changes by −21 meV when squeezed and by +6 meV when stretched. Those make no single slope. The squeezed side alone gives a dE/d ln V of 1.05 eV and the stretched side 0.30, and neither counts as a result.", "The least direct gap changes by −6 meV when squeezed and by −7 meV when stretched. Those make no single slope. The squeezed side alone gives a dE/d ln V of 0.30 eV and the stretched side −0.36, and neither counts as a result."]}, "run_times": {"this_property": ["r²SCAN relaxation in a fixed cell, 5 runs (13 atoms, 320 k-points): from 7 s (1 step) to 13 s (5 steps) on 16 vCPUs (AMD EPYC), summing to 49 s.", "r²SCAN single point with band energies, 3 runs (13 atoms, 112 k-points): from 12 s (bands at 45 k-points) to 13 s (bands at 44 k-points) on 4 vCPUs (AMD EPYC), summing to 37 s.", "Together these used 16 vCPU-minutes."]}}